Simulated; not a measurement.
{"formula": "Sr3LuIrO6", "space_group": "R-3c", "property": "spin–orbit splittings at the band edges", "method": {"name": "r²SCAN with spin–orbit coupling", "program": "dft", "known_error": "In our tests on 11 semiconductors with no atom heavier than tellurium, r²SCAN's split-off energies were typically 5% under the measured ones (in Carrier and Wei, arXiv:cond-mat/0403409), while its gaps are usually too narrow, and its spin splittings have had only one test against measurement (Sakano et al., arXiv:1205.3005)."}, "notes": ["The bands, and so the gap, were made self-consistent with spin–orbit coupling, with no atom moved.", "The crystal has an inversion, which with time reversal keeps every level twofold, so no band's spins are split.", "r²SCAN puts lutetium's filled 4f level too high, so it may form the valence top here or mix into it, where a real crystal's doesn't.", "Coordinates of k are in the reciprocal axes of the conventional cell.", "The remaining notes are on the crystal's structure and ground state.", "In our tests on compounds of Rh, Ir, Pd, Pt or Au with oxygen or a halogen, the gap in r²SCAN was typically 30 to 50% narrower than HSE06's, which may itself be too wide.", "With spin–orbit coupling a gap in r²SCAN is usually too narrow, so it needn't be nearer the real one than the gap without."], "caution": "Some of these results are doubtful; see the notes after them.", "structure": {"cell": {"a": 9.739, "c": 11.337}, "sites": [["Sr", "18e", 0.369, 0, 0.25], ["Lu", "6a", 0, 0, 0.25], ["Ir", "6b", 0, 0, 0], ["O", "36f", 0.0209, 0.1769, 0.3844]], "relaxed_in": "r²SCAN", "starting_structure": "a guess, made by putting other elements into another crystal's structure, and relaxing or resizing it with learned potentials"}, "values": {"r²SCAN_gap_without_the_coupling_eV": 2.82, "r²SCAN_gap_with_the_coupling_eV": 2.71, "valence_top_at": "near k = (0.33, 0.67, 0.17)", "conduction_bottom_at": "Γ", "valence_spin_splitting_meV": 0, "valence_spin_splitting_coefficient_α_eV_Å": 0, "conduction_spin_splitting_meV": 0, "conduction_spin_splitting_coefficient_α_eV_Å": 0}, "ground_state": {"method": "r²SCAN", "program": "dft", "energy_above_hull_meV_per_atom": 0, "magnetic_order": "none"}, "notes_on_the_results": {"notes": ["Without the coupling, the valence edge at Γ has three levels within 300 meV. With it, the second pair of levels there lies 185 meV lower than the first, and the third 545 meV lower. The closest fit to one threefold level has a split-off energy of 399 meV. That doesn't count as a value, since levels so far apart may be unrelated, and fit by chance.", "Without the coupling, the conduction edge isn't a threefold level that lies clear of the other bands, so it gets no split-off energy."]}, "run_times": {"this_property": ["r²SCAN+SOC single point with band energies (22 atoms, 32 k-points, with a search for the band edges over many further k-points): 10 s on 16 vCPUs (AMD EPYC)."]}}